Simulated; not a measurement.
{"formula": "SrTeO4", "space_group": "I4_1/a", "property": "band gap", "method": {"name": "HSE06, without phonons or spin–orbit coupling, but for the values that name the coupling", "program": "dft", "known_error": "In our tests on crystals other than halides to which it gave 4 to 6 eV, HSE06 missed 14 measured band gaps by 0.4 eV on average, nearly always too narrow, and 28 edges of absorption by as much, either way."}, "notes": ["The change that spin–orbit coupling makes to the gap is from HSE06 made self-consistent with it."], "structure": {"origin_choice": 2, "cell": {"a": 5.467, "c": 11.939}, "sites": [["Sr", "4a", 0, 0.25, 0.125], ["Te", "4b", 0, 0.25, 0.625], ["O", "16f", 0.1509, 0.0128, 0.7075]], "relaxed_in": "r²SCAN", "starting_structure": "a calculated one from the Open Quantum Materials Database"}, "values": {"band_gap_eV": 4.34, "gap_type": "direct", "valence_top_at": "Γ", "conduction_bottom_at": "Γ", "least_direct_gap_eV": 4.34, "band_gap_with_spin_orbit_eV": 4.34, "least_direct_gap_with_spin_orbit_eV": 4.34}, "ground_state": {"method": "r²SCAN", "program": "dft", "energy_above_hull_meV_per_atom": 48, "band_gap_eV": 3.14, "band_gap_with_spin_orbit_eV": 3.15, "magnetic_order": "none"}, "notes_on_the_results": {"notes": ["The remaining notes are on the crystal's structure and ground state.", "The crystal lies 48 meV per atom above another structure of this formula, a measured one (COD 2020520) in space group Pbcn."]}, "run_times": {"this_property": ["HSE06 single point with band energies (12 atoms, 32 k-points, bands at 2 k-points): 11 s on 16 vCPUs (AMD EPYC).", "HSE06 single point (12 atoms, 3×3×3 k-mesh): 8 s on 16 vCPUs (AMD EPYC).", "HSE06+SOC single point (12 atoms, 3×3×3 k-mesh): 33 s on 16 vCPUs (AMD EPYC).", "Together these used 14 vCPU-minutes."]}}